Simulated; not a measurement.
{"formula": "C38H18O12S2", "space_group": "P-1", "property": "refractive index and optical absorption", "method": {"name": "r²SCAN+rVV10 by independent particles, moved to HSE06's gap, without excitons, local fields, phonons or spin–orbit coupling", "program": "dft", "known_error": "In our tests on three crystals of molecules or rare-gas atoms the refractive index was 6 to 9% too high, partly because their relaxed cells are denser than the measured ones."}, "notes": ["Local fields, which are strong in a molecule or a molecular ion, would lower the index most along its bonds, and can halve the birefringence, though they hardly changed a carbonate's.", "The onsets rest on HSE06's gap, which is too narrow in such crystals, and leave out excitons, which lower a real edge and so take back much of that error, or reverse it. In our two tests, that gap lay 0.3 and 0.4 eV above the measured edge of absorption.", "Coordinates of k are in the reciprocal axes of the conventional cell."], "caution": "The crystal's structure or ground state is in some doubt; see the notes after the results.", "values": {"refractive_index_at_long_wavelengths": 2.02, "electronic_permittivity": 4.07, "refractive_index_at_589_nm": 2.19, "refractive_index_at_589_nm_by_polarisation": {"at 53° from c": 1.59, "at 37° from c": 2.42, "at 31° from b": 2.46}, "birefringence_at_long_wavelengths": 0.657, "birefringence_at_589_nm": 0.869, "abbe_number": null, "onset_of_direct_absorption_at_1_per_μm_eV": 2.47, "onset_above_band_gap_eV": 0.06, "onset_of_direct_absorption_at_10_per_μm_eV": 2.86, "direct_absorption_at_589_nm_per_μm": 0, "efficiency_of_an_ideal_solar_cell_0.5_μm_thick_by_direct_absorption_percent": 12.2}, "structure": {"cell": {"a": 8.315, "b": 8.831, "c": 10.167, "alpha": 97.93, "beta": 103.3, "gamma": 108.96}, "sites": [["C", "2i", 0.0158, 0.3518, 0.3164], ["C", "2i", 0.053, 0.2185, 0.3513], ["C", "2i", 0.0578, 0.3799, 0.7525], ["C", "2i", 0.0748, 0.5811, 0.2067], ["C", "2i", 0.0977, 0.246, 0.7901], ["C", "2i", 0.1118, 0.4462, 0.2397], ["C", "2i", 0.1206, 0.8038, 0.0886], ["C", "2i", 0.1528, 0.4775, 0.6769], ["C", "2i", 0.1658, 0.6732, 0.1276], ["C", "2i", 0.189, 0.185, 0.3099], ["C", "2i", 0.2008, 0.8879, 0.0016], ["C", "2i", 0.2286, 0.2061, 0.749], ["C", "2i", 0.2434, 0.4054, 0.1949], ["C", "2i", 0.2846, 0.2749, 0.2315], ["C", "2i", 0.2919, 0.6263, 0.0799], ["C", "2i", 0.2866, 0.441, 0.6375], ["C", "2i", 0.3198, 0.3045, 0.673], ["C", "2i", 0.3243, 0.8377, 0.9541], ["C", "2i", 0.3729, 0.7092, 0.9927], ["H", "2i", 0.0188, 0.8534, 0.5878], ["H", "2i", 0.1632, 0.9859, 0.9681], ["H", "2i", 0.2242, 0.0854, 0.3425], ["H", "2i", 0.2603, 0.1013, 0.772], ["H", "2i", 0.3595, 0.5156, 0.5787], ["H", "2i", 0.3896, 0.2425, 0.2043], ["H", "2i", 0.3823, 0.898, 0.8807], ["H", "2i", 0.4203, 0.2715, 0.6379], ["H", "2i", 0.4673, 0.6709, 0.9533], ["O", "2i", 0.0083, 0.1573, 0.8689], ["O", "2i", 0.1132, 0.608, 0.643], ["O", "2i", 0.2345, 0.9263, 0.4792], ["O", "2i", 0.329, 0.4945, 0.1141], ["O", "2i", 0.4105, 0.7516, 0.4824], ["O", "2i", 0.4735, 0.9661, 0.6892], ["S", "2i", 0.4052, 0.9114, 0.5376]], "relaxed_in": "r²SCAN+rVV10", "starting_structure": "a measured one from the Crystallography Open Database"}, "ground_state": {"method": "r²SCAN+rVV10", "program": "dft", "energy_above_hull_meV_per_atom": 256, "magnetic_order": "none"}, "notes_on_the_results": {"notes": ["Every transition is moved up by 0.60 eV, which makes the least direct gap 2.47 eV, as in HSE06. The band gap in HSE06 is 2.41 eV, and without phonons nothing is absorbed between the two.", "The transition across r²SCAN+rVV10's least direct gap, at the zone-boundary point k = (0, 0.5, −0.5), is weak: its Kane energy 2|p|²/m is 0.02 eV, as a mean over polarisations. The first transition at that point whose mean Kane energy is 1 eV or more lies 1.27 eV higher.", "Some polarisation reaches 1 per μm at 2.47 eV, and at 2.84 eV all of them do, a spread of 0.37 eV. The first polarisation lies at 43° from c and the last at 54° from c, 90° apart.", "Up to 9 eV, the mean ε₂, smoothed by 0.1 eV, has 5 peaks, of which the lowest in energy and the most prominent are 2.3 at 3.0 eV, 5.3 at 3.9 eV, 4.1 at 4.9 eV and 2.1 at 6.9 eV.", "The mean index rises by 0.2888 from 656 to 486 nm, for an Abbe number of 4.1, which doesn't count, since the crystal absorbs at or near those wavelengths.", "Sunlight (AM1.5G) offers 7.3 mA/cm² above the band gap of 2.41 eV, of which a film 500 nm thick on a mirror, with no reflection at its front, absorbs 6.3 by direct transitions. With only the radiative loss of a perfect absorber with that gap, a film's efficiency would be 12.2%.", "The remaining notes are on the crystal's structure and ground state.", "In our tests on crystals of molecules, so narrow a gap in r²SCAN+rVV10 was typically 25 to 40% narrower than HSE06's, which may itself be too narrow."]}, "run_times": {"this_property": ["HSE06 single point with band energies (70 atoms, 18 k-points, bands at 7 k-points): 71 s on 32 vCPUs (Intel Xeon).", "r²SCAN+rVV10 single point with independent-particle optics (70 atoms, 36 k-points, 292 bands, k·p interpolation between the k-points): 59 s on 16 vCPUs (AMD EPYC).", "r²SCAN+rVV10 single point with independent-particle optics (70 atoms, 36 k-points, 1 k-point for the optics, 90 empty bands): 33 s on 16 vCPUs (AMD EPYC).", "Together these used 62 vCPU-minutes."]}}